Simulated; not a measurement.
{"formula": "CsLiTiCl6", "space_group": "P312", "property": "spin–orbit splittings at the band edges", "method": {"name": "r²SCAN with spin–orbit coupling", "program": "dft", "known_error": "In our tests on 11 semiconductors with no atom heavier than tellurium, r²SCAN's split-off energies were typically 5% under the measured ones (in Carrier and Wei, arXiv:cond-mat/0403409), while its gaps are usually too narrow, and its spin splittings have had only one test against measurement (Sakano et al., arXiv:1205.3005)."}, "notes": ["The bands, and so the gap, were made self-consistent with spin–orbit coupling, with no atom moved.", "Coordinates of k are in the reciprocal axes of the conventional cell.", "The remaining notes are on the crystal's structure and ground state.", "The gap of a halide in r²SCAN+rVV10 is typically 25 to 35% too narrow, by our tests."], "structure": {"cell": {"a": 6.338, "c": 7.719}, "sites": [["Cs", "1a", 0, 0, 0], ["Li", "1d", "1/3", "2/3", 0.5], ["Ti", "1f", "2/3", "1/3", 0.5], ["Cl", "6l", 0.3773, 0.0202, 0.6766]], "relaxed_in": "r²SCAN+rVV10", "starting_structure": "a calculated one from the Alexandria database"}, "values": {"r²SCAN_gap_without_the_coupling_eV": 2.61, "r²SCAN_gap_with_the_coupling_eV": 2.6, "valence_top_at": "near k = (0.33, 0.33, 0.42)", "conduction_bottom_at": "Γ", "valence_spin_splitting_meV": 3, "conduction_spin_splitting_meV": 0, "conduction_spin_splitting_coefficient_α_eV_Å": "under 0.05"}, "ground_state": {"method": "r²SCAN+rVV10", "program": "dft", "energy_above_hull_meV_per_atom": 56, "magnetic_order": "none"}, "notes_on_the_results": {"notes": ["Without the coupling, the conduction edge at Γ has three levels within 121 meV. With it, the second pair of levels there lies 113 meV higher than the first, and the third 135 meV higher. The closest fit to one threefold level has a split-off energy of 37 meV. That doesn't count as a value, since unrelated levels can fit so small an energy by chance.", "Without the coupling, the valence edge isn't a threefold level that lies clear of the other bands, so it gets no split-off energy.", "Spins at the valence edge: the band's two branches lie 3.1 meV apart. The edge is a valley away from the k-points at which time reversal makes them meet, so it has no linear coefficient. Of such points the band comes nearest to the edge at M, 28 meV lower, near which its branches part by 2αk, with α of 0.05 eV Å roughly across [0 1 3] and next to nothing along it.", "Spins at the conduction edge: the band's two branches lie within 1 meV of each other. Near Γ they have no splitting that is linear in k, or one with a coefficient under 0.05 eV Å."]}, "run_times": {"this_property": ["r²SCAN single point, 2 runs (9 atoms): 5 s (48 k-points) and 9 s (180 k-points) on 4 vCPUs (Intel Xeon).", "r²SCAN single point with band energies, 3 runs (9 atoms, 48 k-points): from 9 s (bands at 12 k-points) to 19 s (bands at 52 k-points) on 4 vCPUs, summing to 38 s.", "r²SCAN+SOC single point with band energies (9 atoms, 48 k-points, with a search for the band edges over many further k-points): 19 s on 16 vCPUs (Intel Xeon).", "Together these used 8.5 vCPU-minutes."]}}